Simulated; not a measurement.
{"formula": "Sc3SBr4Cl3", "space_group": "P3m1", "property": "relaxed structure and formation energy", "method": {"name": "r²SCAN+rVV10", "program": "dft", "known_error": "On layered crystals in our tests, it missed measured formation enthalpies by 0.08 eV per atom and volumes by 1.9% on average. Its competing phases and elements may have used any of our builds. Put on one zero, their energies agreed within 0.13 meV per atom in nine of ten, but about one magnetic run in fifty ended in another state."}, "notes": ["A learned potential took the relaxation's first steps, and DFT finished it. No distortion of lower symmetry was looked for, except any that an order of spins or orbitals brings, so the crystal may be unstable against one.", "The hull is built from a list of measured and predicted phases of these elements, in the same method. Most of those were relaxed by a learned potential and then loosely by DFT, which in a few left the potential's cell as it was.", "In our tests the cohesive energies of 22 transition metals missed by 0.4 eV per atom on average, and a compound carries its elements' errors in proportion.", "A label such as Br1 counts that element's sites, in the structure's order.", "Our list of phases has no other structure of this formula, so none was compared.", "The gap of a halide in r²SCAN+rVV10 is typically 25 to 35% too narrow, by our tests."], "structure": {"cell": {"a": 7.505, "c": 6.061}, "sites": [["Sc", "3d", 0.1575, 0.8425, 0], ["S", "1a", 0, 0, 0.2291], ["Br", "1b", "1/3", "2/3", 0.739], ["Br", "3d", 0.4993, 0.5007, 0.2375], ["Cl", "3d", 0.8423, 0.1577, 0.7631]], "relaxed_in": "r²SCAN+rVV10", "before_relaxation": {"source": "a calculated one from the Open Quantum Materials Database", "space_group": "P3m1", "cell": {"a": 7.578, "c": 6.401}, "sites": [["Sc", "3d", 0.1571, 0.8429, 0], ["S", "1a", 0, 0, 0.2164], ["Br", "1b", "1/3", "2/3", 0.7493], ["Br", "3d", 0.4977, 0.5023, 0.2267], ["Cl", "3d", 0.8433, 0.1567, 0.7758]]}}, "values": {"formation_energy_eV_per_atom": -2.169, "energy_above_hull_meV_per_atom": 29, "cohesive_energy_eV_per_atom": 4.49, "band_gap_eV": 2.95, "gap_is_direct": true, "least_direct_gap_eV": 2.95, "density_g_per_cm3": 3.33, "volume_Å3_per_atom": 26.88, "magnetic_order": "none", "dimensions_of_bonding": 2, "is_polar": true, "nearest_neighbours_Å": {"Sc–S": 2.47, "Sc–Cl": 2.5, "Sc–Br": 2.65}, "neighbours": {"Sc": "1 S at 2.47 Å, 2 Cl at 2.50 Å and 3 Br (2 at 2.65 and 1 at 2.78 Å) [ScSCl₂Br₃ octahedron, angles 86 to 94°]", "S": "3 Sc at 2.47 Å", "Br1": "3 Sc at 2.78 Å", "Br2": "2 Sc at 2.65 Å (97° apart)", "Cl": "2 Sc at 2.50 Å (90° apart)"}, "shortest_distances_of_other_pairs_Å": {"Sc–Sc": 3.55}, "lowest_mixture_of_other_formulas": [{"formula": "ScBr3", "space_group": "R-3", "share_of_atoms": 0.364, "formation_energy_eV_per_atom": -1.954, "structure_is_by_analogy": true}, {"formula": "ScCl3", "space_group": "R-3", "share_of_atoms": 0.364, "formation_energy_eV_per_atom": -2.51, "structure_is_from": "the Materials Project"}, {"formula": "ScSBr", "space_group": "Pmmn", "share_of_atoms": 0.273, "formation_energy_eV_per_atom": -2.107, "structure_is_by_analogy": true}], "energy_above_that_mixture_meV_per_atom": 29}, "notes_on_the_results": {"notes": ["Through its 1 S, 3 Br and 2 Cl, Sc shares edges with 4 Sc.", "The strongest bonds, judged by their lengths, form layers, and the shortest contact between those is Br–Br at 3.73 Å.", "The formation energy is relative to hcp Sc (ferromagnetic in r²SCAN+rVV10, unlike the real metal; the moments lower that metal by about 40 meV per Sc atom), orthorhombic S₈, solid Br₂ and Cl₂ molecules.", "No moments survive from a start with parallel spins.", "The band gap is direct, at Γ."]}, "run_times": {"relaxation_and_ground_state": ["The learned potential PET-MAD, first guess at the structure, which DFT may not use (11 atoms): 15 s on 4 vCPUs (Intel Xeon).", "r²SCAN+rVV10 single point (11 atoms, 36 k-points, spin-polarised): 22 s on 4 vCPUs (Intel Xeon).", "r²SCAN+rVV10 relaxation (11 atoms, 36 k-points, 7 steps): 25 s on 4 vCPUs (Intel Xeon).", "r²SCAN+rVV10 relaxation (11 atoms, 150 k-points, 2 steps): 7 s on 16 vCPUs (Intel Xeon).", "r²SCAN+rVV10 single point with band energies (11 atoms, 36 k-points, bands at 54 k-points): 4 s on 16 vCPUs (AMD EPYC).", "r²SCAN+rVV10 single point with band energies (11 atoms, 36 k-points, bands at 14 k-points): 9 s on 4 vCPUs (Intel Xeon).", "Together these used 7.7 vCPU-minutes."]}}